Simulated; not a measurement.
{"material": "amorphous Ta₀.₇La₀.₃O₂.₂ on monolayer MoSe₂", "family": "amorphous insulators on monolayer channels", "design": {"channel": "MoSe2", "host": "Ta", "guest": "La", "share": 0.3, "nitrogen": 0}, "what": "one periodic stack of amorphous Ta₀.₇La₀.₃O₂.₂ and monolayer MoSe₂, with two interfaces", "formula": "La11Mo12Ta25H8O83Se24", "method": "A stack is periodic, with one perfect trigonal prismatic sheet of 12 formula units between the two faces of a film of the insulator. The film was melted and quenched alone by the learned potential PET-MAD, with every mass set to 25 u, and four hydrogens on each face, which extra anions balance (two H₂O in an oxide). Restraints kept it within 21 Å, the anions apart, and each hydrogen on an anion near its face. That potential, with D3's dispersion, laid the sheet on the film and set the stack's height. Then r²SCAN+rVV10 relaxed its atoms for up to about eight steps at Γ, and r²SCAN at one other k-point lined up the sheet and the film's middle by the potentials at their atoms. The insulator's edges are medians over 6 cells of the glass alone, which PET-MAD quenched and r²SCAN relaxed. They are from PBE0 with 1/ε∞ of exact exchange, in one snapshot of PET-MAD's zero-point and 300 K vibrations. The sheet is cut from the 2H crystal, as r²SCAN+rVV10 relaxes that. Its edges are the free sheet's in HSE06, each moved as spin–orbit coupling moves r²SCAN's. The code is our DFT code, but for the crystal, the spin–orbit shifts and the glass's ε∞, which are VASP's.", "check_against_measurements": {"summary": "This method failed its check, against 20 barriers for holes by photoemission on MoS₂ and WS₂ of one or more layers. A change of insulator was 1.31 eV off (root mean square), where 0.5 was allowed and predicting no change gives 1.28. The values were 1.0 eV off, and the worst, one each of TiO₂ and ZnO, 2.5 eV. Three changes of channel on silica were 0.95 eV off, against 0.57. Six conduction edges by internal photoemission were from 0.4 eV too low to 1.4 eV too high. These figures are from before hydrogen was tethered to the anions in the melt. The channel's gap, which the barrier for electrons subtracts, is unchecked, as are the density, the permittivity and the bonds.", "properties": {}}, "caveats": ["The barriers rest on the dipoles of the film's faces, which the potential and the assumed amount of hydrogen set, and the standard errors leave that out. The potential feels no long-range field, and nothing keeps a film unpolarised. So a stack's barriers are for the film's middle, between faces whose own can differ by 2 eV. An insulator that is grown on a sheet may meet it quite differently, and its screening of the sheet's gap isn't included.", "A stack has a gap if r²SCAN gives it over 0.3 eV at its one k-point. The others are averaged in, and the mean is unsound if they are the majority.", "By our own rule, a cell is partly crystallised if its cations' strongest Bragg peak is over half a perfect crystal's. Glassy ones have 0.15 to 0.4 of it, and some lie between.", "The hybrid's gaps of these glasses can miss those of real films by about 2 eV either way. Silica's is 9.9 eV against a measured 8.9 (Afanas'ev and Stesmans, 2000).", "The quick quench leaves defects in some films, such as molecules of water, or silicon with under four anions."], "this_stack": {"electron_barrier_ev": 1.562, "hole_barrier_ev": 2.366, "r2scan_gap_at_one_k_point_ev": 1.997}, "mean_of_all_stacks": {"electron_barrier_ev": 1.493, "hole_barrier_ev": 2.435, "percent_with_a_gap": 100.0}, "partly_crystallised": false, "strongest_bragg_peak_of_the_cations": 0.242, "closest_pair_across_without_hydrogen": {"atoms": "Se–O", "angstrom": 3.14}, "hydrogens_on_no_anion": 0, "oxygens_with_two_or_more_hydrogens": 2, "quench_ps": 14.7, "structure_from_learned_potential": {"lattice_angstrom": [[11.46, 0.0, 0.0], [-5.73, 9.924, 0.0], [0.0, 0.0, 26.112]], "sites_fractional": [["Mo", 0.1617, 0.6647, 0.0614], ["Se", 0.8279, 0.331, 0.9977], ["Se", 0.8284, 0.3313, 0.1245], ["Mo", 0.3283, 0.9981, 0.0613], ["Se", 0.9952, 0.6651, 0.9982], ["Se", 0.995, 0.6633, 0.1251], ["Mo", 0.1605, 0.1638, 0.0611], ["Se", 0.829, 0.8322, 0.001], ["Se", 0.8281, 0.8312, 0.1258], ["Mo", 0.3278, 0.4981, 0.0608], ["Se", 0.9931, 0.1629, 0.9983], ["Se", 0.9958, 0.1661, 0.1251], ["Mo", 0.495, 0.8323, 0.0621], ["Se", 0.1612, 0.4981, 0.9976], ["Se", 0.1614, 0.4977, 0.1244], ["Mo", 0.4941, 0.3311, 0.0605], ["Se", 0.1601, 0.9964, 0.9982], ["Se", 0.1624, 0.9989, 0.125], ["Mo", 0.6608, 0.6647, 0.0621], ["Se", 0.3271, 0.3308, 0.9973], ["Se", 0.3269, 0.3308, 0.1236], ["Mo", 0.8278, 0.9989, 0.0628], ["Se", 0.4958, 0.6666, 0.9986], ["Se", 0.4936, 0.6641, 0.1247], ["Mo", 0.6614, 0.1648, 0.0614], ["Se", 0.3288, 0.8314, 0.9982], ["Se", 0.3272, 0.8319, 0.1249], ["Mo", 0.8288, 0.4979, 0.0611], ["Se", 0.4948, 0.1644, 0.9975], ["Se", 0.4944, 0.1656, 0.1243], ["Mo", 0.9957, 0.8308, 0.0625], ["Se", 0.6617, 0.4994, 0.9976], ["Se", 0.6618, 0.4972, 0.1238], ["Mo", 0.9947, 0.3311, 0.0611], ["Se", 0.6619, 0.9979, 0.9986], ["Se", 0.6607, 0.9993, 0.1256], ["O", 0.0837, 0.8428, 0.8365], ["O", 0.4792, 0.4539, 0.4414], ["O", 0.6638, 0.8236, 0.7728], ["O", 0.5163, 0.879, 0.6215], ["O", 0.859, 0.3208, 0.4693], ["Ta", 0.3085, 0.3805, 0.593], ["Ta", 0.4798, 0.3037, 0.2873], ["La", 0.612, 0.3902, 0.4972], ["O", 0.4722, 0.8712, 0.2964], ["O", 0.9634, 0.5683, 0.8052], ["O", 0.472, 0.2615, 0.3641], ["Ta", 0.7308, 0.3883, 0.636], ["O", 0.3859, 0.5836, 0.2479], ["O", 0.1435, 0.9154, 0.3386], ["O", 0.71, 0.983, 0.6999], ["Ta", 0.5029, 0.1608, 0.7089], ["O", 0.1246, 0.7998, 0.4361], ["O", 0.0033, 0.2989, 0.7287], ["La", 0.6189, 0.5835, 0.6953], ["O", 0.8185, 0.9928, 0.6068], ["O", 0.1535, 0.1937, 0.7918], ["O", 0.308, 0.5547, 0.5723], ["O", 0.6464, 0.6747, 0.3759], ["Ta", 0.9896, 0.167, 0.5875], ["O", 0.6911, 0.4377, 0.8542], ["O", 0.1212, 0.3383, 0.6264], ["O", 0.9058, 0.8571, 0.7831], ["O", 0.0298, 0.07, 0.7025], ["O", 0.2723, 0.3863, 0.716], ["O", 0.4305, 0.405, 0.5422], ["O", 0.6529, 0.7176, 0.6179], ["O", 0.481, 0.4065, 0.228], ["O", 0.1834, 0.5599, 0.705], ["O", 0.1741, 0.4441, 0.8058], ["Ta", 0.69, 0.0453, 0.626], ["Ta", 0.5644, 0.4855, 0.3777], ["O", 0.789, 0.3034, 0.3381], ["O", 0.1231, 0.8571, 0.6141], ["O", 0.2649, 0.0965, 0.8749], ["Ta", 0.2066, 0.205, 0.7256], ["Ta", 0.6927, 0.852, 0.4071], ["La", 0.3835, 0.6533, 0.34], ["O", 0.1581, 0.2542, 0.5436], ["Ta", 0.9935, 0.2675, 0.8096], ["O", 0.348, 0.1655, 0.7362], ["O", 0.12, 0.4764, 0.5005], ["O", 0.5752, 0.1525, 0.4735], ["O", 0.0865, 0.5732, 0.615], ["O", 0.9893, 0.6366, 0.5169], ["Ta", 0.924, 0.738, 0.4675], ["O", 0.309, 0.0765, 0.5419], ["O", 0.2369, 0.1007, 0.4262], ["O", 0.3567, 0.0406, 0.6526], ["O", 0.8561, 0.3107, 0.8167], ["O", 0.469, 0.5488, 0.7723], ["O", 0.8985, 0.6703, 0.3974], ["O", 0.3967, 0.0046, 0.3817], ["O", 0.4608, 0.7103, 0.692], ["O", 0.5468, 0.1942, 0.2715], ["La", 0.6315, 0.6211, 0.8404], ["Ta", 0.7326, 0.1489, 0.4911], ["O", 0.6631, 0.0825, 0.5583], ["O", 0.0525, 0.0387, 0.598], ["O", 0.0159, 0.2374, 0.4164], ["O", 0.7634, 0.6332, 0.502], ["Ta", 0.8221, 0.4726, 0.3535], ["Ta", 0.1209, 0.6091, 0.5447], ["O", 0.6969, 0.4391, 0.4115], ["O", 0.5024, 0.7599, 0.4214], ["La", 0.8784, 0.7968, 0.5954], ["O", 0.7106, 0.9417, 0.3486], ["O", 0.437, 0.5137, 0.6373], ["Ta", 0.5337, 0.8485, 0.7392], ["Ta", 0.0307, 0.4039, 0.673], ["O", 0.6285, 0.2731, 0.7594], ["Ta", 0.0475, 0.4066, 0.4319], ["La", 0.609, 0.0844, 0.3372], ["O", 0.4779, 0.9841, 0.7303], ["O", 0.1004, 0.7874, 0.728], ["O", 0.0159, 0.2169, 0.8731], ["O", 0.9059, 0.1454, 0.524], ["Ta", 0.0845, 0.7399, 0.3632], ["Ta", 0.7759, 0.423, 0.7994], ["O", 0.2259, 0.7135, 0.3491], ["O", 0.2766, 0.768, 0.5328], ["O", 0.2306, 0.5032, 0.4099], ["O", 0.3797, 0.7354, 0.781], ["Ta", 0.8524, 0.9456, 0.7318], ["O", 0.8919, 0.0796, 0.7897], ["Ta", 0.3054, 0.546, 0.7588], ["O", 0.5644, 0.3401, 0.6707], ["O", 0.0096, 0.8888, 0.5116], ["La", 0.3346, 0.9554, 0.4744], ["O", 0.8267, 0.8082, 0.6878], ["Ta", 0.9863, 0.7367, 0.7832], ["O", 0.7711, 0.5794, 0.7655], ["Ta", 0.2978, 0.0867, 0.3622], ["O", 0.2951, 0.1667, 0.2957], ["O", 0.9582, 0.6147, 0.3123], ["O", 0.8588, 0.8687, 0.4354], ["O", 0.4577, 0.5374, 0.8891], ["O", 0.7742, 0.5666, 0.6337], ["O", 0.7929, 0.8242, 0.8817], ["O", 0.8804, 0.23, 0.6266], ["La", 0.008, 0.007, 0.8567], ["Ta", 0.231, 0.0468, 0.6048], ["La", 0.3831, 0.5696, 0.4813], ["O", 0.666, 0.4603, 0.315], ["O", 0.4313, 0.4507, 0.3288], ["O", 0.2784, 0.2251, 0.6372], ["La", 0.239, 0.7881, 0.6684], ["O", 0.5394, 0.7409, 0.5337], ["Ta", 0.4912, 0.7018, 0.6005], ["O", 0.8775, 0.4251, 0.6818], ["O", 0.6407, 0.1725, 0.6581], ["O", 0.7161, 0.0137, 0.4471], ["O", 0.7188, 0.351, 0.5677], ["La", 0.0472, 0.0902, 0.4676], ["O", 0.9893, 0.5052, 0.3934], ["H", 0.4149, 0.6451, 0.2194], ["H", 0.3893, 0.8676, 0.2863], ["H", 0.543, 0.4327, 0.1995], ["H", 0.4177, 0.5197, 0.241], ["H", 0.7729, 0.8246, 0.9177], ["H", 0.3641, 0.5032, 0.8966], ["H", 0.2637, 0.0199, 0.8585], ["H", 0.3256, 0.1752, 0.8554]]}, "structure_after_r2scan": {"lattice_angstrom": [[11.46, 0.0, 0.0], [-5.73, 9.924, 0.0], [0.0, 0.0, 26.112]], "sites_fractional": [["Mo", 0.1219, 0.6971, 0.0565], ["Se", 0.7885, 0.3635, 0.9931], ["Se", 0.7882, 0.3632, 0.1207], ["Mo", 0.2883, 0.0304, 0.056], ["Se", 0.9548, 0.6965, 0.993], ["Se", 0.956, 0.6966, 0.1207], ["Mo", 0.1202, 0.1965, 0.0563], ["Se", 0.7873, 0.8658, 0.9957], ["Se", 0.7883, 0.8634, 0.1212], ["Mo", 0.2877, 0.5298, 0.0562], ["Se", 0.9528, 0.1967, 0.9934], ["Se", 0.9562, 0.1982, 0.1212], ["Mo", 0.4548, 0.8638, 0.0569], ["Se", 0.1207, 0.5296, 0.9927], ["Se", 0.1223, 0.5307, 0.1203], ["Mo", 0.4544, 0.3631, 0.0559], ["Se", 0.1194, 0.0289, 0.9927], ["Se", 0.1221, 0.0304, 0.12], ["Mo", 0.6206, 0.6964, 0.0573], ["Se", 0.2869, 0.3626, 0.9924], ["Se", 0.2872, 0.3628, 0.1195], ["Mo", 0.7879, 0.0322, 0.0582], ["Se", 0.4554, 0.6972, 0.993], ["Se", 0.4534, 0.6963, 0.1202], ["Mo", 0.6211, 0.1973, 0.0568], ["Se", 0.2887, 0.8633, 0.9926], ["Se", 0.2881, 0.8644, 0.1202], ["Mo", 0.7894, 0.5302, 0.0569], ["Se", 0.4555, 0.1971, 0.9923], ["Se", 0.4537, 0.197, 0.12], ["Mo", 0.9548, 0.8626, 0.0572], ["Se", 0.6234, 0.5314, 0.9931], ["Se", 0.6216, 0.5291, 0.1196], ["Mo", 0.9549, 0.3636, 0.0571], ["Se", 0.6221, 0.0307, 0.9935], ["Se", 0.6199, 0.0308, 0.1211], ["O", 0.091, 0.7932, 0.8393], ["O", 0.458, 0.4376, 0.4521], ["O", 0.691, 0.7889, 0.7709], ["O", 0.5326, 0.8478, 0.624], ["O", 0.8675, 0.3452, 0.4729], ["Ta", 0.3315, 0.3522, 0.595], ["Ta", 0.4663, 0.3322, 0.2913], ["La", 0.6405, 0.3993, 0.5017], ["O", 0.4684, 0.8962, 0.2923], ["O", 0.9912, 0.5306, 0.7959], ["O", 0.462, 0.2815, 0.369], ["Ta", 0.7511, 0.3522, 0.6337], ["O", 0.3787, 0.6092, 0.2514], ["O", 0.1467, 0.927, 0.3378], ["O", 0.7325, 0.9483, 0.6987], ["Ta", 0.5233, 0.1305, 0.7093], ["O", 0.12, 0.8039, 0.436], ["O", 0.0203, 0.2779, 0.7319], ["La", 0.6473, 0.5542, 0.6945], ["O", 0.8402, 0.97, 0.6009], ["O", 0.1741, 0.1643, 0.7912], ["O", 0.3364, 0.5272, 0.5733], ["O", 0.5929, 0.6738, 0.398], ["Ta", 0.0124, 0.1475, 0.5905], ["O", 0.7245, 0.4118, 0.8547], ["O", 0.1405, 0.3119, 0.6312], ["O", 0.9328, 0.828, 0.7814], ["O", 0.0515, 0.0466, 0.7027], ["O", 0.2904, 0.3576, 0.7172], ["O", 0.4614, 0.3644, 0.552], ["O", 0.6771, 0.6921, 0.6203], ["O", 0.46, 0.4213, 0.229], ["O", 0.2053, 0.5345, 0.7082], ["O", 0.201, 0.4139, 0.8083], ["Ta", 0.7083, 0.0139, 0.6256], ["Ta", 0.5428, 0.4861, 0.3895], ["O", 0.7802, 0.3279, 0.3392], ["O", 0.1507, 0.8219, 0.6083], ["O", 0.2857, 0.0641, 0.8712], ["Ta", 0.2311, 0.1777, 0.7247], ["Ta", 0.6753, 0.8711, 0.4205], ["La", 0.4017, 0.6874, 0.3426], ["O", 0.1784, 0.2327, 0.5472], ["Ta", 0.021, 0.2356, 0.8118], ["O", 0.3744, 0.1417, 0.7388], ["O", 0.1208, 0.4963, 0.5055], ["O", 0.5913, 0.1563, 0.4785], ["O", 0.109, 0.559, 0.6176], ["O", 0.0003, 0.6661, 0.5235], ["Ta", 0.9278, 0.757, 0.4643], ["O", 0.3282, 0.0473, 0.5428], ["O", 0.2092, 0.1153, 0.4212], ["O", 0.375, 0.0126, 0.6552], ["O", 0.8825, 0.2785, 0.8214], ["O", 0.4943, 0.5176, 0.7711], ["O", 0.8933, 0.6936, 0.3926], ["O", 0.3996, 0.0282, 0.3841], ["O", 0.4763, 0.6816, 0.6941], ["O", 0.5337, 0.2221, 0.2758], ["La", 0.6548, 0.5868, 0.8405], ["Ta", 0.7531, 0.1752, 0.5033], ["O", 0.6704, 0.049, 0.5599], ["O", 0.0765, 0.013, 0.6016], ["O", 0.0263, 0.2759, 0.4149], ["O", 0.7769, 0.6401, 0.5024], ["Ta", 0.8133, 0.4982, 0.3528], ["Ta", 0.1269, 0.6289, 0.5506], ["O", 0.694, 0.463, 0.4147], ["O", 0.4902, 0.8122, 0.4386], ["La", 0.8994, 0.7762, 0.5915], ["O", 0.671, 0.9336, 0.3577], ["O", 0.4587, 0.4874, 0.6408], ["Ta", 0.5588, 0.8195, 0.7411], ["Ta", 0.0513, 0.381, 0.6758], ["O", 0.6553, 0.2425, 0.7597], ["Ta", 0.0502, 0.4386, 0.4345], ["La", 0.6027, 0.1067, 0.3343], ["O", 0.5027, 0.9561, 0.7315], ["O", 0.1311, 0.7702, 0.7292], ["O", 0.0416, 0.1801, 0.8747], ["O", 0.9322, 0.1732, 0.5314], ["Ta", 0.0843, 0.7502, 0.3623], ["Ta", 0.8029, 0.388, 0.7994], ["O", 0.2283, 0.7287, 0.348], ["O", 0.2994, 0.7579, 0.5317], ["O", 0.2354, 0.5434, 0.4139], ["O", 0.4101, 0.7064, 0.7849], ["Ta", 0.8761, 0.915, 0.7309], ["O", 0.9155, 0.0495, 0.7897], ["Ta", 0.3306, 0.5176, 0.7603], ["O", 0.5907, 0.3118, 0.6714], ["O", 0.003, 0.9065, 0.508], ["La", 0.3652, 0.9425, 0.4718], ["O", 0.8586, 0.7814, 0.6862], ["Ta", 0.0073, 0.7017, 0.7815], ["O", 0.7957, 0.5505, 0.7668], ["Ta", 0.2884, 0.1008, 0.3637], ["O", 0.2838, 0.1921, 0.3011], ["O", 0.9558, 0.6286, 0.3106], ["O", 0.8429, 0.8693, 0.4346], ["O", 0.4737, 0.5214, 0.8861], ["O", 0.7862, 0.5259, 0.624], ["O", 0.8134, 0.7895, 0.8823], ["O", 0.8971, 0.1988, 0.6323], ["La", 0.0293, 0.9697, 0.8548], ["Ta", 0.2496, 0.0169, 0.605], ["La", 0.3809, 0.587, 0.4847], ["O", 0.6543, 0.4849, 0.3193], ["O", 0.4251, 0.4728, 0.3346], ["O", 0.2985, 0.1968, 0.6405], ["La", 0.27, 0.7644, 0.6711], ["O", 0.5645, 0.721, 0.5365], ["Ta", 0.513, 0.6723, 0.6032], ["O", 0.8946, 0.4009, 0.6814], ["O", 0.6568, 0.1401, 0.6571], ["O", 0.7567, 0.046, 0.4558], ["O", 0.7435, 0.3073, 0.5636], ["La", 0.0199, 0.0989, 0.4619], ["O", 0.984, 0.53, 0.3951], ["H", 0.399, 0.6671, 0.2219], ["H", 0.3856, 0.8861, 0.2785], ["H", 0.5091, 0.4288, 0.1978], ["H", 0.4039, 0.5413, 0.2424], ["H", 0.7752, 0.8112, 0.9113], ["H", 0.3772, 0.4814, 0.8856], ["H", 0.2995, 0.9935, 0.8573], ["H", 0.3396, 0.1446, 0.851]]}, "definitions": "The barrier for holes is the channel's valence edge less the insulator's, and that for electrons is the insulator's conduction edge less the channel's. By our own rule, the glass's valence edge passes over one filled level for every 20 anions, which in oxides usually puts it 0.2 to 0.7 eV under the highest, and with nitrogen can put it further. Its conduction edge passes over up to as many empty levels that are spread over fewer than ten atoms.", "run_times": ["r²SCAN and HSE06 on the channel in our DFT code, 2 runs (3 to 12 atoms): 10 to 58 s each on 16 vCPUs (AMD EPYC).", "melt, quench and vibrations of the glass with PET-MAD, 6 runs (96 atoms): 793 to 2,011 s each on 4 vCPUs (AMD EPYC, Intel Xeon).", "r²SCAN relaxation of the glass in our DFT code, 6 runs (96 atoms): 142 to 574 s each on 16 vCPUs (AMD EPYC, Intel Xeon).", "levels of the glass in our DFT code, once with HSE06 and twice with dielectric-dependent PBE0, 6 runs (96 atoms): 222 to 411 s each on 16 vCPUs (AMD EPYC, Intel Xeon).", "melt and quench of the film with PET-MAD, 16 runs (127 atoms): 1,519 to 6,025 s each on 4 vCPUs (AMD EPYC).", "relaxation of the sheet on the film with PET-MAD and D3, 16 runs (163 atoms): 392 to 1,162 s each on 4 vCPUs (AMD EPYC).", "r²SCAN+rVV10 relaxation of the stack in our DFT code, 16 runs (163 atoms): 99 to 319 s each on 16 vCPUs (AMD EPYC, Intel Xeon)."]}